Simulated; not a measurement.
{"film": "amorphous Ga–Zn oxide (Ga:Zn = 2:1)", "defect": "an oxygen vacancy", "method": "Plane-wave PAW DFT in VASP 6.6.1, with the potentials In_d, Ga_d_GW, Zn, O and H, at 450 eV, in a periodic amorphous cell of about 72 metal atoms, made self-consistent at the one k-point (¼, ¼, ¼). Each run begins with a rough one in PBEsol, which in a charged cell gives a BRMIX warning, as it starts from neutral atoms. Every run is a single point at a structure that r²SCAN relaxed in our DFT code, in a cell that a learned potential had quenched. A defect's structure is a minimum from a search about one site. It needn't be the lowest there, nor its charge the stable one. The cell has one defect for about 100 O, and a uniform background cancels any charge. Its O are matched to the perfect film's by the least movement, which also names any vacant site, and a distance from the defect is from the nearest of that site and its H. r²SCAN and LAK are meta-GGAs, and HSE06 is a screened hybrid. A hyperfine coupling, as ESR or ENDOR sees it, is between the cell's one unpaired electron and a nucleus, with the atoms at rest, scalar relativity and no spin–orbit coupling. It has an isotropic (Fermi contact) part and a dipolar one, and its principal values include both. The core's polarisation is included for O, and left out for the metals. The nuclear g-factors are 5.586 for ¹H, −0.758 for ¹⁷O, 1.231 for ¹¹⁵In, 1.344 for ⁶⁹Ga and 0.350 for ⁶⁷Zn, from PySCF's table. An atom's spin is that within its own sphere, so the atoms' spins add up to less than one, and H's small sphere holds only about 37% of a neutral H atom's. The spread is the share of the atoms over which the spin lies, by the participation ratio of their spins' sizes. The pattern's standard deviation is that in field of all the ESR lines together, resolved splittings included, from the couplings of all the cell's In, Ga and H, taken as those isotopes, over all directions, at a g of 2 and in a much greater field. It isn't one line's width, and where one nucleus gives most of it, ESR may see separate lines. In, Ga and Zn count as bonded to O within 2.65, 2.35 and 2.5 Å, and to H within 2.45, 2.2 and 2.25, and H to O within 1.3.", "film's_making": "The film is modelled by 8 cubic, periodic and stoichiometric cells of 168 atoms, with no surface and no hydrogen of their own. A learned potential cooled each from a melt, at 10 K/ps from 1,900 to 700 K, at no pressure. r²SCAN relaxed the cells to zero pressure, though a cube keeps a shear stress of about 1 GPa, and aged them: it put a vacancy (neutral, and +2) or a proton at each O, or a hydride beside each metal atom, relaxed, undid that and relaxed again, and kept any form that was over 0.04 eV lower with no O–O or metal–metal bond. A wider search can still find lower ones. A sputtered or ALD film isn't made so, and its structure may differ.", "known_errors": "Such a form is almost never the stable one, and many sites have none. Of about 2,100, 99% lay over the mean of the two neighbouring charges in HSE06, and a neutral H atom by 1.7 to 3.2 eV. In eight small radicals in r²SCAN, each element's largest principal values were on average within 3% of those of PySCF with all electrons. In another, whose spin lies in a p orbital of O, r²SCAN's isotropic part there was 50% too large, and HSE06's 4%. At a Zn with spin in its d shell, the core's term that is left out can exceed the isotropic coupling. In six defects' cells in r²SCAN, four k-points moved the largest isotropic coupling by at most 3%, though in three the gap closed, so a larger cell, which wasn't tried, might not hold the electron so. LAK's and HSE06's values are at r²SCAN's structure, and would differ at their own. No second code has repeated a film.", "lab_check": "Against the largest principal values at ten nuclei, of interstitial Zn in ZnSe, H in CaF₂, muonium in MgO and the radicals ZnH, GaO and InO, HSE06's median miss was 5%, with eight within 30%, which passes our bars of 15% and three quarters. r²SCAN's was 5%, and LAK's 6%. But the only Ga and In among them, in GaO and InO, were 46 and 68% too small in HSE06, 30 and 44% in r²SCAN, and 10 and 12% in LAK. We found no measured coupling of a vacancy, or in a film.", "series": "Hyperfine couplings: oxygen vacancies in amorphous Ga–Zn oxide (Ga:Zn = 2:1)", "cell": {"name": "cell 1, site 96", "atoms_with_no_defect": "Ga48 Zn24 O96", "side_Å": 12.83, "film's_density_g/cm³": 5.08}, "charge": "+1", "metals_about_the_vacant_site_in_the_perfect_film": "Ga2Zn", "atoms_within_4_Å_of_the_defect_or_described_below,_by_their_numbers_in_this_cell,_xyz_in_Å": "the vacant site: 0.00 0.00 0.00; Ga 17: -0.77 -0.71 -1.54; Zn 53: -0.18 2.18 0.47; O 76: -2.41 -0.70 0.81; O 141: -0.53 1.32 2.25; Ga 12: -1.38 -0.37 2.30; O 153: 0.89 -0.95 -2.51; O 79: 2.62 0.90 -0.80; O 158: 0.34 2.55 -1.32; O 103: -1.32 0.73 -2.61; Ga 3: 2.53 -0.77 -1.64; O 128: 2.07 0.37 2.34; O 102: -0.43 -1.93 2.55; Ga 44: 2.90 1.30 0.97; O 121: -1.85 -2.24 -1.65; O 93: -2.01 2.83 -0.24; O 123: 2.69 -2.19 -0.46; Ga 26: -2.71 -2.37 0.03; Ga 25: -1.69 2.50 -2.03; Ga 4: 2.08 2.48 -1.82; Zn 70: 0.44 0.75 -3.64; O 101: 2.35 3.06 1.02; Zn 68: -3.62 -2.57 -2.64", "electrons": "one more than O²⁻, OH⁻, H⁻ and H₂ need", "spin's_spread": {"r²SCAN": 0.028, "LAK": 0.028, "HSE06": 0.023}, "atom_with_the_most_spin_in_its_sphere": {"r²SCAN": "Ga 17", "LAK": "Ga 17", "HSE06": "Ga 17"}, "nuclei,_which_are_any_H_and_the_atoms_with_the_most_spin_or_contact_density": [{"nucleus": "⁶⁹Ga of atom 17", "neighbours": "O at 1.87, 1.88 and 1.93 Å; nearest metal Zn at 2.83 Å", "from_the_defect_Å": 1.86, "in_the_perfect_film": "O at 1.83, 1.86, 1.87 and 1.92 Å; nearest metal Zn at 2.77 Å", "moved_from_there_Å": 0.07, "spin_in_s,_p_and_d": {"r²SCAN": "0.145 0.107 0.003", "LAK": "0.150 0.106 0.001", "HSE06": "0.154 0.110 0.006"}, "isotropic_coupling_MHz": {"r²SCAN": 2852, "LAK": 2989, "HSE06": 3000}, "principal_values_MHz": {"r²SCAN": [2783, 2786, 2988], "LAK": [2915, 2917, 3134], "HSE06": [2927, 2929, 3144]}}, {"nucleus": "¹⁷O of atom 103", "neighbours_(and_how_many_O_each_metal_has)": "Ga at 1.88 Å (3 O), Ga at 1.90 Å (5 O), Zn at 2.04 Å (5 O)", "from_the_defect_Å": 3.01, "in_the_perfect_film": "Ga at 1.86 Å (4 O), Ga at 1.92 Å (5 O), Zn at 2.23 Å (5 O), Zn at 2.33 Å (6 O)", "moved_from_there_Å": 0.32, "spin_in_s,_p_and_d": {"r²SCAN": "0.005 0.056 0.000", "LAK": "0.005 0.059 0.000", "HSE06": "0.006 0.056 0.000"}, "isotropic_coupling_MHz": {"r²SCAN": -46.8, "LAK": -48.2, "HSE06": -47.9}, "principal_values_MHz": {"r²SCAN": [-35.1, -35.4, -70.0], "LAK": [-36.8, -37.0, -70.9], "HSE06": [-35.9, -36.4, -71.6]}}, {"nucleus": "¹⁷O of atom 153", "neighbours_(and_how_many_O_each_metal_has)": "Ga at 1.87 Å (4 O), Ga at 1.93 Å (3 O), Zn at 2.09 Å (5 O), Zn at 2.16 Å (4 O)", "from_the_defect_Å": 2.83, "in_the_perfect_film": "Ga at 1.88 Å (4 O), Ga at 1.92 Å (4 O), Zn at 2.07 Å (5 O), Zn at 2.23 Å (4 O)", "moved_from_there_Å": 0.16, "spin_in_s,_p_and_d": {"r²SCAN": "0.007 0.047 0.000", "LAK": "0.007 0.052 0.000", "HSE06": "0.008 0.047 0.000"}, "isotropic_coupling_MHz": {"r²SCAN": -68.5, "LAK": -68.0, "HSE06": -71.1}, "principal_values_MHz": {"r²SCAN": [-58.6, -58.8, -88.2], "LAK": [-58.0, -58.1, -87.7], "HSE06": [-60.9, -61.4, -91.0]}}, {"nucleus": "⁶⁷Zn of atom 53", "neighbours": "O at 1.90, 2.01, 2.06 and 2.11 Å; nearest metal Ga at 2.73 Å", "from_the_defect_Å": 2.24, "in_the_perfect_film": "O at 1.95, 1.98, 2.01 and 2.08 Å; nearest metal Ga at 2.86 Å", "moved_from_there_Å": 0.51, "spin_in_s,_p_and_d": {"r²SCAN": "0.003 0.003 0.005", "LAK": "0.002 0.002 0.006", "HSE06": "0.003 0.003 0.004"}, "isotropic_coupling_MHz": {"r²SCAN": 14.6, "LAK": 8.3, "HSE06": 13.0}, "principal_values_MHz": {"r²SCAN": [12.9, 14.4, 16.4], "LAK": [6.4, 8.2, 10.3], "HSE06": [11.4, 12.7, 14.9]}}, {"nucleus": "⁶⁷Zn of atom 68", "neighbours": "O at 1.92, 1.96, 2.05 and 2.08 Å; nearest metal Ga at 2.82 Å", "from_the_defect_Å": 5.16, "in_the_perfect_film": "O at 1.92, 1.95, 2.07 and 2.09 Å; nearest metal Ga at 2.83 Å", "moved_from_there_Å": 0.09, "spin_in_s,_p_and_d": {"r²SCAN": "0.004 0.003 0.002", "LAK": "0.003 0.003 0.002", "HSE06": "0.003 0.003 0.001"}, "isotropic_coupling_MHz": {"r²SCAN": 16.6, "LAK": 14.5, "HSE06": 14.9}, "principal_values_MHz": {"r²SCAN": [15.7, 16.1, 18.0], "LAK": [13.6, 13.9, 15.9], "HSE06": [14.1, 14.3, 16.2]}}, {"nucleus": "⁶⁹Ga of atom 12", "neighbours": "O at 1.84, 1.84, 1.90 and 2.00 Å; nearest metal Zn at 2.80 Å", "from_the_defect_Å": 2.71, "in_the_perfect_film": "O at 1.85, 1.85, 1.86 and 1.89 Å; nearest metal Zn at 2.94 Å", "moved_from_there_Å": 0.89, "spin_in_s,_p_and_d": {"r²SCAN": "0.002 -0.001 0.000", "LAK": "0.002 -0.002 0.000", "HSE06": "0.001 -0.001 0.000"}, "isotropic_coupling_MHz": {"r²SCAN": 46.1, "LAK": 37.1, "HSE06": 29.4}, "principal_values_MHz": {"r²SCAN": [45.8, 46.2, 46.5], "LAK": [36.6, 37.3, 37.5], "HSE06": [29.0, 29.3, 29.8]}}], "ESR_pattern's_standard_deviation_mT": {"whole": {"r²SCAN": 114.0, "LAK": 119.5, "HSE06": 119.9}, "without_the_nucleus_that_adds_most": {"r²SCAN": 2.9, "LAK": 2.3, "HSE06": 1.9}}, "run_times": ["r²SCAN single point with spin, and hyperfine couplings, in VASP (167 atoms): 1,868 s on 16 vCPUs (Intel Xeon).", "LAK single point with spin, and hyperfine couplings, in VASP (167 atoms): 1,304 s on 16 vCPUs (AMD EPYC).", "HSE06 single point with spin, and hyperfine couplings, in VASP (167 atoms): 3,357 s on 32 vCPUs (Intel Xeon)."]}